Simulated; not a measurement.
{"formula": "Ba2Nb2O7", "space_group": "C2/m", "property": "elastic stiffness", "method": {"name": "r²SCAN, from the stresses under strains of about 1% with the atoms relaxed, at 0 K", "program": "dft", "known_error": "In our tests of r²SCAN on semiconductors and insulators without moments, the bulk modulus was typically 6% from the measured one (167 crystals), and the shear modulus 4%, mostly too high (57)."}, "notes": ["The constants are the independent ones, in Voigt's notation, with x along a and y in the plane of a and b.", "The first three moduli are a polycrystal's, as Hill's means of Reuss's and Voigt's bounds, and they give the sound speeds and the Debye temperature. The hydrostatic bulk modulus is a single crystal's, in the limit of zero pressure. The minimum conductivity is Cahill's estimate of what vibrations alone would carry in the same solid fully disordered, at high temperature, and isn't the crystal's.", "An elastically stable crystal can still have unstable vibrations.", "The remaining notes are on the crystal's structure and ground state.", "In a wide-gap oxide of Ti, V, Nb, Ta, Mo or W, the gap in r²SCAN is typically 0 to 15% below the measured edge of absorption, by our tests."], "caution": "Some of these results are doubtful; see the notes after them.", "structure": {"cell": {"a": 8, "b": 10.5, "c": 5.454, "beta": 101.44}, "sites": [["Ba", "4g", 0, 0.3024, 0], ["Nb", "4i", 0.2239, 0, 0.4161], ["O", "2c", 0, 0, 0.5], ["O", "4i", 0.3845, 0, 0.7057], ["O", "8j", 0.2411, 0.1432, 0.2315]], "relaxed_in": "r²SCAN", "starting_structure": "a calculated one from the Alexandria database"}, "values": {"bulk_modulus_GPa": 51.3, "shear_modulus_GPa": 15.1, "young_modulus_GPa": 41.2, "poisson_ratio": 0.37, "elastically_stable": true, "elastic_constants_GPa": {"C11": 87.4, "C12": 39.0, "C13": 47.9, "C22": 62.9, "C23": 47.3, "C33": 65.7, "C44": 25.4, "C55": 29.7, "C66": 18.3, "C15": -10.7, "C25": 19.2, "C35": 5.8, "C46": 15.6}, "density_g_per_cm3": 4.23, "hydrostatic_bulk_modulus_GPa": 48.7, "bulk_modulus_bounds_GPa": [48.7, 53.8], "shear_modulus_bounds_GPa": [10.1, 20.1], "universal_anisotropy_index": 5.1, "bulk_over_shear_modulus": 3.39, "young_moduli_along_x_y_z_GPa": [37.8, 17.8, 24.4], "linear_compressibilities_along_x_y_z_per_TPa": [1.0, 14.8, 4.71], "longitudinal_sound_speed_km_per_s": 4.11, "transverse_sound_speed_km_per_s": 1.89, "mean_sound_speed_km_per_s": 2.13, "debye_temperature_K": 232, "minimum_lattice_thermal_conductivity_W_per_m_K": 0.59}, "ground_state": {"method": "r²SCAN", "program": "dft", "energy_above_hull_meV_per_atom": 105, "magnetic_order": "none"}, "notes_on_the_results": {"notes": ["The crystal is so anisotropic that its polycrystal's shear modulus, and what follows from that, is only a rough guide.", "The remaining notes are on the crystal's structure and ground state.", "Another structure of this formula, one built by analogy with a form of Sr₂Nb₂O₇, in space group Cmc2_1, lies 95 meV per atom below the crystal."]}, "run_times": {"this_property": ["r²SCAN relaxation in a fixed cell for the elastic constants, 9 runs (11 atoms, 96 k-points): from 10 s (3 steps) to 56 s (6 steps) on 4 vCPUs, summing to 4.6 min."]}}